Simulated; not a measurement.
{"formula": "Fe2PdAl3", "space_group": "P4/mmm", "property": "Bader charges", "method": {"name": "r²SCAN, with Bader's analysis of the density", "program": "our DFT code", "known_error": "In our tests on over 100 crystals, our DFT code's and VASP's mean charges of an element differed by 0.01 e in the median, and by about 0.3 e at most, in perchlorates, where our DFT code's match a calculation with all the electrons."}, "notes": ["A Bader charge is not an oxidation state: in a salt it's usually smaller, and in an alloy it also counts how the atoms share the space.", "Our own script averages the atoms' charges, and gives any maximum of the density on a bond between two like atoms of a non-metal or metalloid to those atoms.", "Electrons between the atoms, as in an electride, count as an atom's unless the density has a maximum there.", "The remaining notes are on the crystal's structure and ground state.", "r²SCAN puts the magnetic metals Cr, Fe and Co too low in energy beside many of their compounds, so one that has been made can seem unstable, most of all where that element is among its competing phases.", "r²SCAN can give a metal moments that are too large, or that the real one lacks, and can choose the wrong order."], "structure": {"cell": {"a": 2.971, "c": 8.757}, "sites": [["Fe", "2g", 0, 0, 0.3429], ["Pd", "1a", 0, 0, 0], ["Al", "1d", 0.5, 0.5, 0.5], ["Al", "2h", 0.5, 0.5, 0.1839]], "relaxed_in": "r²SCAN", "starting_structure": "a calculated one from the Alexandria database"}, "values": {"mean_charges_e": {"Fe": -1.69, "Pd": -1.66, "Al": 1.68}, "mean_basin_volumes_Å3": {"Fe": 18.1, "Pd": 21.0, "Al": 6.7}}, "ground_state": {"method": "r²SCAN", "program": "our DFT code", "energy_above_hull_meV_per_atom": 49, "magnetic_order": "antiferromagnetic"}, "run_times": {"this_property": ["Our DFT code, r²SCAN single point with Bader charges (12 atoms, 576 k-points, spin-polarised): 26 s on 16 vCPUs (AMD EPYC)."]}}